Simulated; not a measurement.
{"formula": "NaTlSrF6", "space_group": "P-31c", "property": "refractive index and optical absorption", "method": {"name": "r²SCAN by independent particles, moved to HSE06's gap, without excitons, local fields, phonons or spin–orbit coupling", "program": "dft", "known_error": "In our tests on 54 crystals with direct gaps over 1.2 eV, it missed the refractive index measured below the gap by 3% on average, while Abbe numbers were about a quarter too high, and absorption near the edge was often only half the measured."}, "notes": ["If p, d or f levels of Tl form a band edge, spin–orbit coupling mixes them, which can brighten a weak or forbidden transition, though not one that parity forbids.", "The onsets rest on HSE06's gap, which is too narrow in such halides, and leave out excitons, which lower a real edge and so take back part of that error. In our tests on five, that gap lay from 1.5 eV under the measured edge of absorption to 0.3 above it.", "The remaining notes are on the crystal's structure and ground state.", "The gap of a halide in r²SCAN is typically 25 to 35% too narrow, by our tests."], "structure": {"cell": {"a": 5.77, "c": 10.319}, "sites": [["Na", "2c", "1/3", "2/3", 0.25], ["Tl", "2d", "2/3", "1/3", 0.25], ["Sr", "2b", 0, 0, 0], ["F", "12i", 0.0144, 0.3523, 0.6361]], "relaxed_in": "r²SCAN", "starting_structure": "a calculated one from the Alexandria database"}, "values": {"refractive_index_at_long_wavelengths": 1.47, "electronic_permittivity": 2.16, "refractive_index_at_589_nm": 1.48, "refractive_index_at_589_nm_by_polarisation": {"across c": 1.49, "along c": 1.47}, "birefringence_at_long_wavelengths": 0.018, "birefringence_at_589_nm": 0.019, "abbe_number": 55, "onset_of_direct_absorption_at_1_per_μm_eV": 6.15, "onset_above_band_gap_eV": 0.38, "onset_of_direct_absorption_at_10_per_μm_eV": 6.5, "direct_absorption_at_589_nm_per_μm": 0, "efficiency_of_an_ideal_solar_cell_0.5_μm_thick_by_direct_absorption_percent": 0.0}, "ground_state": {"method": "r²SCAN", "program": "dft", "energy_above_hull_meV_per_atom": 52, "magnetic_order": "none"}, "notes_on_the_results": {"notes": ["Every transition is moved up by 1.30 eV, which makes the least direct gap 5.77 eV, as in HSE06. That is also its band gap.", "The transition across r²SCAN's least direct gap, at Γ, is forbidden or nearly so: its Kane energy 2|p|²/m is under 0.01 eV. The first transition at that point whose mean Kane energy is 1 eV or more lies 0.58 eV higher.", "Direct absorption that is under 1 per μm, but can still matter in a thick piece, begins at the least direct gap of 5.77 eV.", "The polarisations' onsets lie close together: their spread, from where one reaches 1 per μm to where all do, is 0.04 eV.", "Up to 13 eV, the mean ε₂, smoothed by 0.1 eV, has peaks of 1.7 at 7.3 eV, 3.4 at 8.5 eV and 2.1 at 12.5 eV."]}, "run_times": {"this_property": ["HSE06 single point with band energies (18 atoms, 32 k-points, bands at 1 k-point): 19 s on 16 vCPUs (Intel Xeon).", "r²SCAN single point with independent-particle optics (18 atoms, 75 k-points, 145 bands, k·p interpolation between the k-points): 67 s on 4 vCPUs (Intel Xeon).", "r²SCAN single point with independent-particle optics (18 atoms, 75 k-points, 1 k-point for the optics, 44 empty bands): 19 s on 4 vCPUs (Intel Xeon).", "Together these used 11 vCPU-minutes."]}}